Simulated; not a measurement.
{"formula": "Li4CrNbTe2O12", "space_group": "P1", "property": "effective masses", "method": {"name": "r²SCAN without spin–orbit coupling or phonons, as the bare bands' conductivity masses, averaged over each edge's carriers at 300 K", "program": "The DFT code and BoltzTraP2 26.3.1", "known_error": "We have no test on magnets or on bands as narrow as its holes', whose masses depend strongly on the functional, and whose real carriers often hop as small polarons."}, "notes": ["A carrier's mass is the harmonic mean over directions.", "The distance to the next band is the least at one k-point, among the states within 0.1 eV of the edge.", "A density-of-states mass is that of one band with both spins which would hold as many carriers.", "The moments are held in their order, which a real crystal may have lost at 300 K. Another order, even of nearly the same energy, can halve or double a heavy mass.", "The calculated cell is nearly 2 copies of a smaller one. That folds the bands, so the next band can be the same one, brought from another wavevector.", "The remaining notes are on the crystal's structure and ground state.", "r²SCAN can choose the wrong magnetic order, or give one to a crystal that really has none."], "caution": "Some of these results are doubtful; see the notes after them.", "values": {"electron_mass_mₑ": 0.96, "electron_masses_by_direction_mₑ": {"at 18° from a": 0.73, "at 17° from b": 0.79, "at 11° from the normal to the ab plane": 2.0}, "electron_density_of_states_mass_mₑ": 0.84, "effective_density_of_conduction_states_at_300_K_per_cm3": 1.9e+19, "distance_to_the_next_conduction_band_of_its_spin_eV": 0.43, "distance_to_the_conduction_bottom_of_the_other_spin_eV": 0.02, "hole_mass_mₑ": 4.5, "hole_masses_by_direction_mₑ": {"at 11° from [1−10]": 2.8, "at 6° from [110]": 3.8, "at 7° from the normal to the ab plane": 20}, "hole_density_of_states_mass_mₑ": 2.8, "effective_density_of_valence_states_at_300_K_per_cm3": 1.2e+20, "distance_to_the_next_valence_band_of_its_spin_eV": 0.23, "distance_to_the_valence_top_of_the_other_spin_eV": 1.48}, "structure": {"cell": {"a": 5.073, "b": 5.37, "c": 7.39, "alpha": 94.4, "beta": 90.07, "gamma": 90.01}, "sites": [["Li", "1a", 0, 0, 0], ["Li", "1a", 0.0034, 0.0243, 0.4628], ["Li", "1a", 0.4983, 0.5445, 0.9913], ["Li", "1a", 0.5042, 0.66, 0.4049], ["Cr", "1a", 0.0032, 0.5901, 0.1933], ["Nb", "1a", 0.5019, 0.1033, 0.7002], ["Te", "1a", 0.0016, 0.5952, 0.6918], ["Te", "1a", 0.5056, 0.1048, 0.1968], ["O", "1a", 0.1271, 0.616, 0.9341], ["O", "1a", 0.18, 0.2875, 0.6265], ["O", "1a", 0.1995, 0.9177, 0.2508], ["O", "1a", 0.3043, 0.7911, 0.6242], ["O", "1a", 0.3304, 0.4159, 0.2466], ["O", "1a", 0.3733, 0.1093, 0.9462], ["O", "1a", 0.6275, 0.0956, 0.4434], ["O", "1a", 0.6856, 0.4227, 0.757], ["O", "1a", 0.6908, 0.8005, 0.1311], ["O", "1a", 0.8056, 0.2848, 0.1225], ["O", "1a", 0.8196, 0.9133, 0.7519], ["O", "1a", 0.8769, 0.6165, 0.4505]], "relaxed_in": "r²SCAN", "starting_structure": "a calculated one from the Alexandria database"}, "ground_state": {"method": "r²SCAN", "program": "dft", "energy_above_hull_meV_per_atom": 24, "magnetic_order": "ferromagnetic", "kind_of_order_is_decided_in_this_method": false}, "notes_on_the_results": {"notes": ["The gap of these bands, 1.26 eV, is well under HSE06's, 2.76, but HSE06 can overstate the gaps of such compounds, so either may be the nearer.", "The remaining notes are on the crystal's structure and ground state.", "The magnetic order is undecided, since the lowest states are too close to rank with confidence.", "Without a U, the gap in r²SCAN of a compound with moments on an open d shell can be several times too narrow."]}, "run_times": {"this_property": ["r²SCAN single point with band energies, 5 runs (20 atoms, 192 k-points, spin-polarised): from 1.9 min (bands at 320 k-points) to 2.4 min (bands at 132 k-points) on 16 vCPUs (Intel Xeon), summing to 10 min.", "BoltzTraP2, band interpolation and Boltzmann transport (20 atoms, 7 bands, 653 irreducible k-points): 11 s on 4 vCPUs (AMD EPYC).", "Together these used 2.8 vCPU-hours."]}}